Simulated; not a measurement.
{"formula": "LaIn6Bi", "space_group": "Cmmm", "property": "optical response and colour of a metal", "method": {"name": "r²SCAN", "program": "dft", "known_error": "In our tests on 21 metals, its reflectance near 633 nm missed the measured one by 4 percentage points in the median, but by 19 to 28 in copper, TiN and AuAl₂, and in an earlier test by 38 in VN."}, "notes": ["The spectrum is that of independent particles, without local fields or spin–orbit coupling. The free electrons' damping isn't calculated, but taken as 0.1 eV. The transitions between bands are smeared by 0.1 eV, and their lifetimes, which would smooth peaks and dips, are left out.", "A reflectance is a flat surface's at normal incidence, and the colour is that of its mirror reflection in daylight. They and ε are means over polarisations. The film is free-standing and has that mean ε, and the sunlight is AM1.5G. The sphere is far smaller than the wavelength, and a value for a range is a mean over photon energy.", "r²SCAN misplaces the f levels of La, so the transitions from or to them are unreliable.", "The lowest plasmon is taken as the first energy at which ε₁ rises through zero with an ε₂ under 2, or under 5 if that zero is sharp. The strongest peak of energy loss can lie far higher. Over 8 eV ε₁ often grazes zero, so the plasmon can be many eV wide, and another zero could have counted. Its energy hasn't been tested against measurement."], "values": {"unscreened_plasma_energy_of_free_electrons_eV": 5.55, "least_unscreened_plasma_energy_over_polarisations_eV": 5.3, "polarisation_of_plasmon_and_onset": "none, as they are those of the mean ε", "lowest_plasmon_eV": 11.46, "interband_onset_eV": null, "reflectance_percent": {"450 nm": 72, "550 nm": 73, "633 nm": 77, "650 nm": 78}, "permittivity_at_633_nm": {"ε1": -22, "ε2": 21}, "interband_ε2": {"0.5 eV": 166, "0.75 eV": 80, "1 eV": 63, "1.25 eV": 43, "1.5 eV": 33, "2 eV": 19, "3 eV": 11, "5 eV": 3.6}, "plasmonic_quality_−ε1/ε2_at_633_nm": 1.1, "colour_CIELAB": {"L*": 89, "a*": 1, "b*": 2, "C*": 2}, "sunlight_absorbed_by_an_opaque_piece_percent": 22, "daylight_through_a_10_nm_film_percent": 18, "width_of_hyperbolic_range_eV": 0.0, "absorption_of_a_small_sphere_in_water_um2_per_um3": {"400 to 700 nm": 11, "700 to 1350 nm": 2.3}, "mean_interband_ε2_from_800_to_2500_nm": 68}, "structure": {"cell": {"a": 7.02, "b": 11.465, "c": 5.559}, "sites": [["La", "2a", 0, 0, 0], ["In", "4e", 0.25, 0.25, 0], ["In", "4h", 0.2876, 0, 0.5], ["In", "4j", 0, 0.2157, 0.5], ["Bi", "2b", 0.5, 0, 0]], "relaxed_in": "r²SCAN", "starting_structure": "a calculated one from the Alexandria database"}, "ground_state": {"method": "r²SCAN", "program": "dft", "energy_above_hull_meV_per_atom": 119, "magnetic_order": "none"}, "notes_on_the_results": {"notes": ["The free electrons' plasma energy is 5.55 eV (5.3 along a, 5.6 along b and 5.8 along c). With the transitions between bands, the lowest plasmon lies at 11.46 eV, where the mean ε₁ rises through zero and ε₂, with the free electrons' part, is 0.23.", "The mean ε₂ of the transitions between bands is already over 1 at 0.3 eV, the lowest energy that is looked at, so no onset is given. A clear window, in which it stays under 1 just above the plasmon, is looked for only where the plasmon lies under 5 eV.", "At 633 nm, depending on the polarisation, it reflects 77% along a, 75% along b and 80% along c, a contrast of 5 points.", "The absorption of a small sphere of it in water has no strong, clear peak between 0.5 and 5 eV, but rises to 89 μm² per μm³ by 5 eV. The sphere's plasmon needs ε₁ near −3.5 and a small ε₂."]}, "run_times": {"this_property": ["r²SCAN single point with independent-particle optics (8 atoms, 256 k-points, 64-point k-mesh for the optics, 128 bands, k·p interpolation between the k-points): 1.7 min on 4 vCPUs (Intel Xeon)."]}}